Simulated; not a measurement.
{"material": "amorphous Si₄O₅N₂", "defect": "N vacancy", "method": "These results are calculated by density functional theory, in the hybrid HSE06 unless a key names another functional. The film is modelled by 6 periodic cells, with no surface, which were chosen from 32 for a low energy, a wide gap and few dangling bonds. First learned NEP potentials quenched them from the melt at about 4 K/ps and a chosen density, with springs against gas molecules, and the learned PET-MAD-S 1.6 annealed those. r²SCAN then aged each by keeping whichever of over 100 local disturbances lowered it, and r²SCAN+rVV10 relaxed it to zero stress. Plain r²SCAN then relaxed its atoms once more. Each site is a random N atom of a cell. The film only relaxes about the defect, and isn't melted or annealed with it. The search can move the defect by a bond or more, and to another place at each charge. Our plane-wave PAW DFT code relaxed each charge at fixed volume and spin, first in r²SCAN (500 eV) from distorted starts and from the neighbouring charges' structures, and then in HSE06 (450 eV) from the best of those, at the k-point (¼, ¼, ¼), with Γ too for the band edges. Spin–orbit coupling and zero-point motion are left out. Charged cells have Kumagai and Oba's correction, and vertical levels that of Gake et al., both in our own code, with the film's dielectric constants from perturbation theory in r²SCAN, at Γ in one to three of its cells.", "known_error": "In our tests, mostly on vacancies, H and main-group guests in oxides and nitrides, a site's thermodynamic level in HSE06 moved by 0.05 eV in VASP at the same structures (root mean square), by 0.2 in a cell four times as large, and by 0.2 with 60% more starts, which moved a mean of six sites by 0.1. Most hardly moved, and a few by 1 eV or more. Those starts moved HSE06's vertical levels by 0.4 eV, and formation energies in both HSE06 and r²SCAN by 0.2, apart from two sites in Si₃N₄. Where we compared them, HSE06's gaps of such cells lay from about 1.5 eV under measured ones (SiO₂ and AlN) to about 1 over (Nb₂O₅), so whether a level near an edge is in a real film's gap isn't settled.", "check_against_measurements": "We found no measured level of an identified defect in an amorphous nitride. In HSE06, eleven vertical levels in amorphous oxides were 0.9 eV from measured absorption, photoemission and detrapping energies (root mean square), which misses our bar of 0.6, though an absorption also has the attraction that these leave out. The error in a change was 1.2 eV, against 2.1 for predicting none. HSE06's thermodynamic levels in two silicate glasses failed against redox potentials in melts: under 80% of pairs were in order, and changes were worse than predicting none. A melt compensates each charge and these cells don't, and the errors follow the defect's charge, by about 1 eV for each unit.", "warnings": ["Some of these results are doubtful; see the notes after them."], "definitions": "A level is the Fermi level at which two relaxed charges are equal in energy, whatever barrier lies between them. A vertical level keeps the atoms of its first charge, and has no attraction between electron and hole. Each method's edges are its own highest filled and lowest empty levels of the same cell with nothing added. They can be tail states, and they and the film's own traps can lie on the miscoordinated atoms that a fast quench leaves. U is the level at which a charge gains an electron less that at which it loses one. It is given only at sites where every carrier is on or beside the defect, so its mean needn't be the difference of the mean levels. A carrier counts as spread if under about half of it lies in a sphere of 15 atoms' volume. So small a cell can't hold a shallow, hydrogen-like state. A state with no unpaired electron is spin-restricted. Each method has its own state of each charge, which is the lowest that it found, except that one with a spread carrier has to be 0.7 eV lower to count, and one with a carrier trapped elsewhere 0.5 eV. Charges that weren't tried can be lower, as the film itself can trap further carriers. A bond is any contact within 0.45 Å of the covalent radii's sum that no third atom bridges at over 80°. Formation energies have the Fermi level at the method's own valence edge, and exchange atoms with N₂ molecules. They leave out what the glass itself gained, where undoing the defect shows a gain. That as first relaxed is of the vacancy where it was made, with no search.", "charges_tried": ["+2", "+1", "0", "−1"], "charges_left_out_as_too_large_for_the_cell": ["+3"], "sites": 6, "levels": [{"charges": "+2/+1", "above_valence_edge_in_hse06_ev": {"mean": -0.03, "standard_deviation": 0.85, "sites": 6}, "below_conduction_edge_in_hse06_ev": {"mean": 5.49, "standard_deviation": 0.67, "sites": 6}, "above_valence_edge_by_site_in_hse06_ev": [0.15, -0.58, -1.36, 1.04, -0.05, 0.59], "above_valence_edge_where_all_carriers_are_on_or_beside_the_defect_in_hse06_ev": {"mean": 0.11, "standard_deviation": 1.04, "sites": 4}, "above_valence_edge_in_r2scan_ev": {"mean": -0.59, "standard_deviation": 0.83, "sites": 6}, "notes_on_hse06": ["At 3 of the 6 sites it lies below the valence edge, so charge +2 is at best metastable.", "At 2 of the 6 sites a carrier lies mainly on the film's atoms beyond the defect's first neighbours at charge +2, in a trap that the film has anyway or that the defect made, or the defect has moved."]}, {"charges": "+1/0", "above_valence_edge_in_hse06_ev": {"mean": 2.77, "standard_deviation": 0.46, "sites": 6}, "below_conduction_edge_in_hse06_ev": {"mean": 2.69, "standard_deviation": 0.61, "sites": 6}, "above_valence_edge_by_site_in_hse06_ev": [2.58, 2.31, 3.47, 2.63, 2.41, 3.21], "above_valence_edge_where_all_carriers_are_on_or_beside_the_defect_in_hse06_ev": {"mean": 2.8, "standard_deviation": 0.51, "sites": 5}, "above_valence_edge_in_r2scan_ev": {"mean": 1.99, "standard_deviation": 0.44, "sites": 6}, "notes_on_hse06": ["At 1 of the 6 sites a carrier lies mainly on the film's atoms beyond the defect's first neighbours at charge 0, in a trap that the film has anyway or that the defect made, or the defect has moved."]}, {"charges": "0/−1", "above_valence_edge_in_hse06_ev": {"mean": 3.22, "standard_deviation": 0.56, "sites": 6}, "below_conduction_edge_in_hse06_ev": {"mean": 2.24, "standard_deviation": 0.57, "sites": 6}, "above_valence_edge_by_site_in_hse06_ev": [2.77, 3.52, 2.85, 4.05, 2.61, 3.51], "above_valence_edge_where_all_carriers_are_on_or_beside_the_defect_in_hse06_ev": {"mean": 3.05, "standard_deviation": 0.43, "sites": 5}, "above_valence_edge_in_r2scan_ev": {"mean": 2.62, "standard_deviation": 0.54, "sites": 6}, "notes_on_hse06": ["At 1 of the 6 sites a carrier lies mainly on the film's atoms beyond the defect's first neighbours at charge 0 and −1, in a trap that the film has anyway or that the defect made, or the defect has moved."]}, {"charges": "+1/−1", "above_valence_edge_in_hse06_ev": {"mean": 2.99, "standard_deviation": 0.35, "sites": 6}, "below_conduction_edge_in_hse06_ev": {"mean": 2.46, "standard_deviation": 0.45, "sites": 6}, "above_valence_edge_by_site_in_hse06_ev": [2.68, 2.92, 3.16, 3.34, 2.51, 3.36], "above_valence_edge_where_all_carriers_are_on_or_beside_the_defect_in_hse06_ev": {"mean": 2.92, "standard_deviation": 0.34, "sites": 5}, "above_valence_edge_in_r2scan_ev": {"mean": 2.3, "standard_deviation": 0.34, "sites": 6}, "notes_on_hse06": ["At 1 of the 6 sites a carrier lies mainly on the film's atoms beyond the defect's first neighbours at charge −1, in a trap that the film has anyway or that the defect made, or the defect has moved."]}], "vertical_levels": [{"from_charge": "+2", "to_charge": "+1", "above_valence_edge_in_hse06_ev": {"mean": 3.04, "standard_deviation": 1.85, "sites": 4}, "below_conduction_edge_in_hse06_ev": {"mean": 2.54, "standard_deviation": 1.5, "sites": 4}, "above_valence_edge_by_site_in_hse06_ev": [4.05, null, 0.29, 3.64, null, 4.17], "notes_on_hse06": ["At 2 of the 6 sites there is no value, as a carrier lay away from the defect, the orbital nearest the gap wasn't the defect's, the changed state wasn't found on it, or a calculation failed. The mean leaves such sites out."]}, {"from_charge": "+1", "to_charge": "0", "above_valence_edge_in_hse06_ev": {"mean": 4.88, "standard_deviation": 0.97, "sites": 2}, "below_conduction_edge_in_hse06_ev": {"mean": 0.76, "standard_deviation": 0.53, "sites": 2}, "above_valence_edge_by_site_in_hse06_ev": [5.56, 4.19, null, null, null, null], "notes_on_hse06": ["At 4 of the 6 sites there is no value, as a carrier lay away from the defect, the orbital nearest the gap wasn't the defect's, the changed state wasn't found on it, or a calculation failed. The mean leaves such sites out."]}, {"from_charge": "0", "to_charge": "+1", "above_valence_edge_in_hse06_ev": {"mean": 0.57, "standard_deviation": 0.67, "sites": 5}, "below_conduction_edge_in_hse06_ev": {"mean": 4.85, "standard_deviation": 0.87, "sites": 5}, "above_valence_edge_by_site_in_hse06_ev": [0.25, 0.84, 1.56, null, -0.23, 0.46], "notes_on_hse06": ["At 1 of the 6 sites there is no value, as a carrier lay away from the defect, the orbital nearest the gap wasn't the defect's, the changed state wasn't found on it, or a calculation failed. The mean leaves such sites out.", "At 1 of the 6 sites it lies within the valence band."]}, {"from_charge": "0", "to_charge": "−1", "above_valence_edge_in_hse06_ev": {"mean": 5.16, "standard_deviation": 0.26, "sites": 5}, "below_conduction_edge_in_hse06_ev": {"mean": 0.26, "standard_deviation": 0.28, "sites": 5}, "above_valence_edge_by_site_in_hse06_ev": [5.41, 5.25, 5.19, null, 4.71, 5.24], "notes_on_hse06": ["At 1 of the 6 sites it lies within the conduction band.", "At 1 of the 6 sites there is no value, as a carrier lay away from the defect, the orbital nearest the gap wasn't the defect's, the changed state wasn't found on it, or a calculation failed. The mean leaves such sites out."]}, {"from_charge": "−1", "to_charge": "0", "above_valence_edge_in_hse06_ev": {"mean": 1.12, "standard_deviation": 0.52, "sites": 4}, "below_conduction_edge_in_hse06_ev": {"mean": 4.23, "standard_deviation": 0.51, "sites": 4}, "above_valence_edge_by_site_in_hse06_ev": [1.63, 0.46, 1.41, null, 1.0, null], "notes_on_hse06": ["At 2 of the 6 sites there is no value, as a carrier lay away from the defect, the orbital nearest the gap wasn't the defect's, the changed state wasn't found on it, or a calculation failed. The mean leaves such sites out."]}], "u_by_charge_in_hse06_ev": {"+1": {"mean": 3.29, "standard_deviation": 1.33, "sites": 3}, "0": {"mean": 0.25, "standard_deviation": 0.65, "sites": 5}}, "neutral_formation_energy_as_first_relaxed_in_hse06_ev": {"mean": 4.16, "standard_deviation": 0.64, "sites": 6}, "neutral_formation_energy_as_first_relaxed_in_r2scan_ev": {"mean": 4.26, "standard_deviation": 0.64, "sites": 6}, "states_in_hse06": [{"charge": "+2", "sites_by_where_its_carriers_lie": {"on or beside the defect": 4, "some trapped elsewhere in the film": 2}, "sites_where_it_is_the_lowest_of_the_charges_tried_somewhere_in_the_gap": 3, "sites_by_unpaired_electrons": {"1": 6}, "sites_by_element_with_most_spin": {"Si": 4, "N": 2}, "formation_energy_in_hse06_ev": {"mean": 0.88, "standard_deviation": 1.23, "sites": 6}, "formation_energy_in_r2scan_ev": {"mean": 2.3, "standard_deviation": 1.26, "sites": 6}}, {"charge": "+1", "sites_by_where_its_carriers_lie": {"on or beside the defect": 6}, "sites_where_it_is_the_lowest_of_the_charges_tried_somewhere_in_the_gap": 6, "sites_by_unpaired_electrons": {"0": 6}, "formation_energy_in_hse06_ev": {"mean": 0.85, "standard_deviation": 0.84, "sites": 6}, "formation_energy_in_r2scan_ev": {"mean": 1.71, "standard_deviation": 0.83, "sites": 6}}, {"charge": "0", "sites_by_where_its_carriers_lie": {"on or beside the defect": 5, "some trapped elsewhere in the film": 1}, "sites_where_it_is_the_lowest_of_the_charges_tried_somewhere_in_the_gap": 5, "sites_by_unpaired_electrons": {"1": 6}, "sites_by_element_with_most_spin": {"Si": 6}, "formation_energy_in_hse06_ev": {"mean": 3.62, "standard_deviation": 1.06, "sites": 6}, "formation_energy_in_r2scan_ev": {"mean": 3.7, "standard_deviation": 1.03, "sites": 6}}, {"charge": "−1", "sites_by_where_its_carriers_lie": {"on or beside the defect": 5, "some trapped elsewhere in the film": 1}, "sites_where_it_is_the_lowest_of_the_charges_tried_somewhere_in_the_gap": 6, "sites_by_unpaired_electrons": {"0": 6}, "formation_energy_in_hse06_ev": {"mean": 6.83, "standard_deviation": 0.85, "sites": 6}, "formation_energy_in_r2scan_ev": {"mean": 6.32, "standard_deviation": 0.83, "sites": 6}}], "film": {"cells": 6, "atoms_in_a_cell": {"N": 20, "O": 50, "Si": 40}, "atoms_of_all_its_cells_by_number_of_bonds_in_r2scan": {"N": {"2": 3, "3": 117}, "O": {"2": 298, "3": 2}, "Si": {"3": 1, "4": 239}}, "density_in_r2scan_rvv10_g_per_cm3": 2.5, "static_dielectric_constant_in_r2scan": 4.69, "electronic_dielectric_constant_in_r2scan": 2.55, "gap_in_hse06_ev": 5.45, "gap_in_r2scan_ev": 4.48, "cells_found_to_trap_one_hole_stably_with_nothing_added_in_hse06": "6 of 6", "level_of_that_hole_above_valence_edge_in_hse06_ev": {"mean": 0.21, "standard_deviation": 0.18, "sites": 6}, "cells_found_to_trap_one_electron_stably_with_nothing_added_in_hse06": "6 of 6", "level_of_that_electron_above_valence_edge_in_hse06_ev": {"mean": 4.62, "standard_deviation": 0.86, "sites": 6}}, "notes_on_the_results": {"warnings": ["HSE06 often shares a hole between two O in silica, as at five of our six sites of Al there, where spin resonance finds it on one.", "In Si₃N₄, in both HSE06 and r²SCAN, a longer search lowered a few sites of defects in place of N by 2 eV or more, as the network rebonded about them, so these formation energies are the least settled."]}, "run_times": ["a batch of r²SCAN relaxations in our DFT code, 162 runs (109 to 110 atoms): 12 to 1,351 s each on 16 vCPUs (AMD EPYC).", "a batch of r²SCAN single points in our DFT code, 6 runs (110 atoms): 8 to 16 s each on 16 vCPUs (AMD EPYC).", "a batch of HSE06 relaxations in our DFT code, 37 runs (2 to 110 atoms): 13 to 1,028 s each on 16 vCPUs (AMD EPYC).", "a batch of HSE06 single points in our DFT code, 12 runs (109 to 110 atoms): 26 to 659 s each on 16 vCPUs (AMD EPYC)."]}